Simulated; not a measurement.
{"formula": "Gd3OsO7", "space_group": "Amm2", "property": "piezoelectric response", "method": {"name": "r²SCAN, from the Berry phases and stresses of strained cells, the Born charges and the vibrations at Γ, at 0 K, with those charges from Berry phases, and with the electronic permittivity in HSE06, in its magnetic order and averaged over that order's domains", "program": "dft", "known_error": "In our tests of r²SCAN on three crystals like wurtzite, d₃₃ was 2 to 20% from the measured one, and a soft crystal's coefficients, or those whose electrons' and atoms' parts largely cancel, can be much further off; none of those tests was on a magnet."}, "notes": ["Perturbation theory here doesn't take r²SCAN with spin, so the electronic permittivity, on which k² and g rest in part, is HSE06's. In our tests HSE06's electronic permittivity was 5% below the measured one in MnO, and 7 to 25% below PBEsol+U's in four oxides.", "The coefficients are the independent ones of one structural domain, in Voigt's notation, with x along a and y in the plane of a and b. e is for a held strain, and d for a free crystal. Both change sign in the inverted crystal.", "The values leave out spin–orbit coupling.", "The remaining notes are on the crystal's structure and ground state.", "With spin–orbit coupling a gap in r²SCAN is usually too narrow, so it needn't be nearer the real one than the gap without.", "The magnetic orders were compared without spin–orbit coupling, which is strong on Os, and can change which is lowest.", "r²SCAN can choose the wrong magnetic order, or give one to a crystal that really has none."], "caution": "The crystal's structure or ground state is in some doubt; see the notes after the results.", "structure": {"cell": {"a": 7.419, "b": 10.627, "c": 7.418}, "sites": [["Gd", "4c", 0.2484, 0, 0], ["Gd", "4d", 0, 0.2243, 0.3165], ["Gd", "4e", 0.5, 0.2307, 0.7282], ["Os", "4c", 0.251, 0, 0.525], ["O", "2a", 0, 0, 0.4508], ["O", "2b", 0.5, 0, 0.6043], ["O", "4d", 0, 0.1337, 0.0443], ["O", "4e", 0.5, 0.132, 0.9978], ["O", "8f", 0.2148, 0.126, 0.718], ["O", "8f", 0.2869, 0.1283, 0.3416]], "relaxed_in": "r²SCAN", "starting_structure": "a calculated one from the Materials Project"}, "values": {"largest_longitudinal_e_C_per_m2": 4.69, "largest_longitudinal_d_pC_per_N": 60.1, "largest_shear_d_pC_per_N": 58.3, "size_of_hydrostatic_d_pC_per_N": 36.9, "largest_longitudinal_g_mV_m_per_N": 88.5, "largest_thickness_coupling_k2_percent": 34.2, "largest_shear_thickness_coupling_k2_percent": 32.1, "largest_clamped_film_e31f_C_per_m2": 4.34, "largest_harvesting_figure_GPa": 31.9, "e_C_per_m2": {"e15": 0.09, "e24": -0.04, "e31": 1.08, "e32": -1.09, "e33": -4.69}, "d_pC_per_N": {"d15": 1.4, "d24": -0.5, "d31": 15.2, "d32": 8.0, "d33": -60.1}, "elastic_constants_GPa": {"C11": 304, "C12": 125, "C13": 75.8, "C22": 278, "C23": 86.9, "C33": 109, "C44": 85.5, "C55": 68.4, "C66": 97.3}}, "ground_state": {"method": "r²SCAN", "program": "dft", "energy_above_hull_meV_per_atom": 0, "magnetic_order": "ferrimagnetic", "kind_of_order_is_decided_in_this_method": false}, "notes_on_the_results": {"notes": ["The longitudinal e is largest in size along c, at −4.69 C/m². Of that, +0.06 comes from the electrons with the atoms held, and −4.75 from the atoms' shifts, to which the vibration at 51 cm⁻¹ (84% Gd, by kinetic energy) gives −3.84.", "A plate's most nearly longitudinal thickness vibration has a coupling k² of up to 34.2%, with the plate's normal along c. Along it, the static permittivity with the cell held is 44.0, and the stiffness against stretching is 109 GPa. A shear thickness vibration's k² is up to 32.1%, with the normal along (x, y, z) = (0.57, 0.00, 0.82). Its motion is along (x, y, z) = (−0.65, 0.00, 0.76), with an e of 2.73 C/m² in size and a stiffness at zero field of 49.8 GPa. The static permittivity along that normal is 35.9.", "In a film that its substrate holds in the plane, the transverse coefficient e₃₁,f, which is the charge on its faces for a stretch in the plane, is up to 4.34 C/m² in size, with the film's normal along c. With that normal, e₃₁,f is +4.34 C/m² for a stretch along (x, y, z) = (1.00, 0.00, 0.00), against +2.65 for one across that. Of the +4.34, −0.14 comes from the electrons with the atoms held, and +4.48 from the atoms' shifts, to which the vibration at 51 cm⁻¹ (84% Gd, by kinetic energy) gives +3.43. The harvesting figure e₃₁,f²/ε is up to 31.9 GPa, with the normal along c, where the film's relative permittivity is 66.8.", "In size, the largest longitudinal d is 60.1 pC/N, along c. The largest voltage coefficient g of a plate with electrodes on its faces, which is d over the free crystal's permittivity, both along its normal, is 88.5 mV m/N, along c. The largest shear coefficient of any cut is 58.3 pC/N in size, with the field along (x, y, z) = (0.57, 0.00, 0.82), and the shear in a plane that contains the field. The hydrostatic coefficient, which is the polarisation that an equal pressure on all sides gives, is 36.9 pC/N in size. For a field along the polar axis, in whichever sense gives the larger result, the least of the three principal strain coefficients is −15.2 pC/N.", "For comparison, the crystal was relaxed again and calculated wholly in PBEsol, with a U of 2.5 eV on Os. Its volume there is 1.8% smaller. Its gap on the k-mesh is then 1.09 eV. That gives a largest longitudinal e of 4.30 C/m² and d of 58.4 pC/N. That relaxation, and any run in PBEsol with phonons or Berry phases, count in this record's times, but not in its values.", "The remaining notes are on the crystal's structure and ground state.", "The crystal's relaxation began in space group Cmcm with 22 atoms in the primitive cell, and didn't keep that symmetry.", "The magnetic order is undecided, since the lowest states are too close to rank with confidence.", "Without a U, the gap in r²SCAN of a compound with moments on an open d shell can be several times too narrow."]}, "run_times": {"this_property": ["r²SCAN finite-difference Γ-point phonons with their ground state (22 atoms, 90 k-points, spin-polarised): 2.2 h on 16 vCPUs (Intel Xeon).", "r²SCAN single point with Berry-phase polarisation, 146 runs (22 atoms, spin-polarised): from 49 s (180 k-points) to 3.6 min (5×5×5 k-mesh) on 16 vCPUs, summing to 4.9 h.", "HSE06 single point (22 atoms, 36 k-points, spin-polarised): 2.9 min on 16 vCPUs (Intel Xeon).", "HSE06 DFPT permittivity and Born charges with their ground state (22 atoms, 36 k-points, further k-points of its own for the field's response, spin-polarised): 20 min on 32 vCPUs (AMD EPYC).", "PBEsol+U single point (22 atoms, 36 k-points, spin-polarised): 35 s on 4 vCPUs (AMD EPYC).", "PBEsol+U single point (22 atoms, 144 k-points, spin-polarised): 41 s on 16 vCPUs (AMD EPYC).", "PBEsol+U relaxation (22 atoms, 36 k-points, spin-polarised, 8 steps): 42 s on 16 vCPUs (AMD EPYC).", "PBEsol+U single point with band energies, 2 runs (22 atoms, 144 k-points, spin-polarised): 62 s (bands at 67 k-points) and 1.8 min (bands at 162 k-points) on 16 vCPUs (AMD EPYC).", "PBEsol+U DFPT Γ-point phonons, permittivity and Born charges with their ground state (22 atoms, 90 k-points, further k-points of its own for the field's response, spin-polarised): 38 min on 16 vCPUs (Intel Xeon).", "PBEsol+U single point with Berry-phase polarisation, 13 runs (22 atoms, 5×5×5 k-mesh, spin-polarised): 49 to 87 s each on 16 vCPUs, summing to 15 min.", "Together these used 140 vCPU-hours."]}}